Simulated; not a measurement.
{"series": "A free film of a compound in the phase tetragonal (P4₂/nmc) with (101) faces, 6 layers of cations thick, at its crystal's own lattice, with 2 × (H2O taken up) on each face of the cell, doped with 1 × (2 Al for the host's cation and 1 O vacancy) in the cell", "what_changes": "the compound", "about": "These values are gathered from the members' own records, and the series may have further members that aren't given here. A pair of members is compared in the methods that have both. The methods disagree on it if two put it in opposite orders, each by more than any stated margin, and it's otherwise too close to tell if one is within that margin. Signs are counted likewise. A percentage is null where the mean size is within the margin. Agreement between methods doesn't show that they're right.", "quantities": [{"quantity": "the segregation energy from the middle to the top layer, in eV for each atom of the first-named dopant", "methods_and_checks": ["Single points, in VASP unless another code is named, on r²SCAN+rVV10 structures that the learned potential PET-MAD searched, at 0 K with static nuclei. One-shot HSE06 is HSE06's energy and levels on r²SCAN+rVV10's orbitals, without self-consistency. Each member is in the lowest form that was found to keep its phase and its dopants' depth, and their sites in those needn't be alike. r²SCAN+rVV10's segregation energies, against 4 estimated from annealed surfaces (Y in ZrO2 and Al2O3, Ca in MgO and Mg in Al2O3): 143% off on average (our mark is 50%), and 3 are too large in size; 4 of 4 have the right sign. This missed our marks. Their trends across dopants, and the solution energies, are unchecked. A search with twice the effort, from another seed, found a lower form, by over 0.05 eV a cell, in 3 of 35 of the dopants' depths that keep their phase. The largest gain was 1.05 eV a cell, or 70% of their mean solution energy."], "members": [{"member": "HfO2", "note": "The film leaves its phase with the dopants in the second layer, so no value here counts from that. The undoped film may have such a lower form too, whether or not its own record has found one, so this doesn't show that the dopants cause it.", "r²SCAN+rVV10": -0.428, "r²SCAN": -0.517, "PBEsol": -0.288, "LDA": -0.066, "one-shot HSE06": -0.561}, {"member": "ZrO2", "note": "Its record lists doubts.", "r²SCAN+rVV10": -0.996, "r²SCAN": -0.942, "PBEsol": -0.921, "LDA": -1.066, "one-shot HSE06": -0.944}], "agreement": {"margin": 0.03, "all methods": {"on_each_member's_sign": {"agree": 2, "disagree": 0}, "on_each_pair's_order": {"agree": 1, "disagree": 0}}, "r²SCAN against r²SCAN+rVV10": {"on_each_member's_sign": {"agree": 2, "disagree": 0}, "on_each_pair's_order": {"agree": 1, "disagree": 0}, "mean_difference": -0.0175, "mean_absolute_difference_as_percent_of_the_mean_size": 10.0, "mean_absolute_difference_in_changes_between_members_as_percent_of_their_mean_size": 25.2}, "PBEsol against r²SCAN+rVV10": {"on_each_member's_sign": {"agree": 2, "disagree": 0}, "on_each_pair's_order": {"agree": 1, "disagree": 0}, "mean_difference": 0.107, "mean_absolute_difference_as_percent_of_the_mean_size": 15.1, "mean_absolute_difference_in_changes_between_members_as_percent_of_their_mean_size": 11.4}, "LDA against r²SCAN+rVV10": {"on_each_member's_sign": {"agree": 2, "disagree": 0}, "on_each_pair's_order": {"agree": 1, "disagree": 0}, "mean_difference": 0.146, "mean_absolute_difference_as_percent_of_the_mean_size": 30.3, "mean_absolute_difference_in_changes_between_members_as_percent_of_their_mean_size": 76.1}, "one-shot HSE06 against r²SCAN+rVV10": {"on_each_member's_sign": {"agree": 2, "disagree": 0}, "on_each_pair's_order": {"agree": 1, "disagree": 0}, "mean_difference": -0.0405, "mean_absolute_difference_as_percent_of_the_mean_size": 13.0, "mean_absolute_difference_in_changes_between_members_as_percent_of_their_mean_size": 32.6}}}, {"quantity": "the solution energy in the middle, against the dopants' and the host's own compounds, in eV for each atom of the first-named dopant", "methods_and_checks": ["Single points, in VASP unless another code is named, on r²SCAN+rVV10 structures that the learned potential PET-MAD searched, at 0 K with static nuclei. One-shot HSE06 is HSE06's energy and levels on r²SCAN+rVV10's orbitals, without self-consistency. Each member is in the lowest form that was found to keep its phase and its dopants' depth, and their sites in those needn't be alike. r²SCAN+rVV10's segregation energies, against 4 estimated from annealed surfaces (Y in ZrO2 and Al2O3, Ca in MgO and Mg in Al2O3): 143% off on average (our mark is 50%), and 3 are too large in size; 4 of 4 have the right sign. This missed our marks. Their trends across dopants, and the solution energies, are unchecked. A search with twice the effort, from another seed, found a lower form, by over 0.05 eV a cell, in 3 of 35 of the dopants' depths that keep their phase. The largest gain was 1.05 eV a cell, or 70% of their mean solution energy."], "members": [{"member": "HfO2", "note": "The film leaves its phase with the dopants in the second layer, so no value here counts from that. The undoped film may have such a lower form too, whether or not its own record has found one, so this doesn't show that the dopants cause it.", "r²SCAN+rVV10": 0.633, "r²SCAN": 0.585, "PBEsol": 0.557, "LDA": 0.607, "one-shot HSE06": 0.567}, {"member": "ZrO2", "note": "Its record lists doubts.", "r²SCAN+rVV10": 1.281, "r²SCAN": 1.214, "PBEsol": 1.079, "LDA": 1.179, "one-shot HSE06": 1.138}], "agreement": {"margin": 0.03, "all methods": {"on_each_member's_sign": {"agree": 2, "disagree": 0}, "on_each_pair's_order": {"agree": 1, "disagree": 0}}, "r²SCAN against r²SCAN+rVV10": {"on_each_member's_sign": {"agree": 2, "disagree": 0}, "on_each_pair's_order": {"agree": 1, "disagree": 0}, "mean_difference": -0.0575, "mean_absolute_difference_as_percent_of_the_mean_size": 6.0, "mean_absolute_difference_in_changes_between_members_as_percent_of_their_mean_size": 2.9}, "PBEsol against r²SCAN+rVV10": {"on_each_member's_sign": {"agree": 2, "disagree": 0}, "on_each_pair's_order": {"agree": 1, "disagree": 0}, "mean_difference": -0.139, "mean_absolute_difference_as_percent_of_the_mean_size": 14.5, "mean_absolute_difference_in_changes_between_members_as_percent_of_their_mean_size": 19.4}, "LDA against r²SCAN+rVV10": {"on_each_member's_sign": {"agree": 2, "disagree": 0}, "on_each_pair's_order": {"agree": 1, "disagree": 0}, "mean_difference": -0.064, "mean_absolute_difference_as_percent_of_the_mean_size": 6.7, "mean_absolute_difference_in_changes_between_members_as_percent_of_their_mean_size": 11.7}, "one-shot HSE06 against r²SCAN+rVV10": {"on_each_member's_sign": {"agree": 2, "disagree": 0}, "on_each_pair's_order": {"agree": 1, "disagree": 0}, "mean_difference": -0.105, "mean_absolute_difference_as_percent_of_the_mean_size": 10.9, "mean_absolute_difference_in_changes_between_members_as_percent_of_their_mean_size": 11.9}}}, {"quantity": "the solution energy in the top layer, against the dopants' and the host's own compounds, in eV for each atom of the first-named dopant", "methods_and_checks": ["Single points, in VASP unless another code is named, on r²SCAN+rVV10 structures that the learned potential PET-MAD searched, at 0 K with static nuclei. One-shot HSE06 is HSE06's energy and levels on r²SCAN+rVV10's orbitals, without self-consistency. Each member is in the lowest form that was found to keep its phase and its dopants' depth, and their sites in those needn't be alike. r²SCAN+rVV10's segregation energies, against 4 estimated from annealed surfaces (Y in ZrO2 and Al2O3, Ca in MgO and Mg in Al2O3): 143% off on average (our mark is 50%), and 3 are too large in size; 4 of 4 have the right sign. This missed our marks. Their trends across dopants, and the solution energies, are unchecked. A search with twice the effort, from another seed, found a lower form, by over 0.05 eV a cell, in 3 of 35 of the dopants' depths that keep their phase. The largest gain was 1.05 eV a cell, or 70% of their mean solution energy."], "members": [{"member": "HfO2", "note": "The film leaves its phase with the dopants in the second layer, so no value here counts from that. The undoped film may have such a lower form too, whether or not its own record has found one, so this doesn't show that the dopants cause it.", "r²SCAN+rVV10": 0.205, "r²SCAN": 0.068, "PBEsol": 0.269, "LDA": 0.541, "one-shot HSE06": 0.005}, {"member": "ZrO2", "note": "Its record lists doubts.", "r²SCAN+rVV10": 0.285, "r²SCAN": 0.272, "PBEsol": 0.158, "LDA": 0.112, "one-shot HSE06": 0.195}], "agreement": {"margin": 0.03, "all methods": {"on_each_member's_sign": {"agree": 1, "disagree": 0, "too_close_to_tell": 1}, "on_each_pair's_order": {"agree": 0, "disagree": 1}}, "r²SCAN against r²SCAN+rVV10": {"on_each_member's_sign": {"agree": 2, "disagree": 0}, "on_each_pair's_order": {"agree": 1, "disagree": 0}, "mean_difference": -0.075, "mean_absolute_difference_as_percent_of_the_mean_size": 30.6, "mean_absolute_difference_in_changes_between_members_as_percent_of_their_mean_size": 155.0}, "PBEsol against r²SCAN+rVV10": {"on_each_member's_sign": {"agree": 2, "disagree": 0}, "on_each_pair's_order": {"agree": 0, "disagree": 1}, "mean_difference": -0.0315, "mean_absolute_difference_as_percent_of_the_mean_size": 39.0, "mean_absolute_difference_in_changes_between_members_as_percent_of_their_mean_size": 238.8}, "LDA against r²SCAN+rVV10": {"on_each_member's_sign": {"agree": 2, "disagree": 0}, "on_each_pair's_order": {"agree": 0, "disagree": 1}, "mean_difference": 0.0815, "mean_absolute_difference_as_percent_of_the_mean_size": 103.9, "mean_absolute_difference_in_changes_between_members_as_percent_of_their_mean_size": 636.3}, "one-shot HSE06 against r²SCAN+rVV10": {"on_each_member's_sign": {"agree": 1, "disagree": 0, "too_close_to_tell": 1}, "on_each_pair's_order": {"agree": 1, "disagree": 0}, "mean_difference": -0.145, "mean_absolute_difference_as_percent_of_the_mean_size": 59.2, "mean_absolute_difference_in_changes_between_members_as_percent_of_their_mean_size": 137.5}}}, {"quantity": "the change in the top's vacuum level over the bottom's, with the dopants in the top layer, in eV", "methods_and_checks": ["Single points, in VASP unless another code is named, on r²SCAN+rVV10 structures that the learned potential PET-MAD searched, at 0 K with static nuclei. One-shot HSE06 is HSE06's energy and levels on r²SCAN+rVV10's orbitals, without self-consistency. Each member is in the lowest form that was found to keep its phase and its dopants' depth, and their sites in those needn't be alike. It hasn't been checked against measurements. A search with twice the effort, from another seed, found a lower form, by over 0.05 eV a cell, in 3 of 35 of the dopants' depths that keep their phase. The largest gain was 1.05 eV a cell, or 70% of their mean solution energy. With hydrogen on the faces, the levels depend on which of several nearly tied arrangements is lowest. In 33 of our first 94 watered films with several forms, those within 0.1 eV of each other differed by over 0.5 eV in the vacuum's step, and by up to 1.9 eV, or 30% of an ionisation energy. A doped film often has several nearly tied forms, and which is lowest can change the vacuum's step by 1 eV, or as much as its whole size."], "members": [{"member": "HfO2", "note": "The film leaves its phase with the dopants in the second layer, so no value here counts from that. The undoped film may have such a lower form too, whether or not its own record has found one, so this doesn't show that the dopants cause it.", "r²SCAN+rVV10": -1.49, "r²SCAN": -1.49, "PBEsol": -1.36, "LDA": -1.37}, {"member": "ZrO2", "note": "Its record lists doubts.", "r²SCAN+rVV10": 0.22, "r²SCAN": 0.22, "PBEsol": 0.25, "LDA": 0.27}], "agreement": {"margin": 0.05, "all methods": {"on_each_member's_sign": {"agree": 2, "disagree": 0}, "on_each_pair's_order": {"agree": 1, "disagree": 0}}, "r²SCAN against r²SCAN+rVV10": {"on_each_member's_sign": {"agree": 2, "disagree": 0}, "on_each_pair's_order": {"agree": 1, "disagree": 0}, "mean_difference": 0.0, "mean_absolute_difference_as_percent_of_the_mean_size": 0.0, "mean_absolute_difference_in_changes_between_members_as_percent_of_their_mean_size": 0.0}, "PBEsol against r²SCAN+rVV10": {"on_each_member's_sign": {"agree": 2, "disagree": 0}, "on_each_pair's_order": {"agree": 1, "disagree": 0}, "mean_difference": 0.08, "mean_absolute_difference_as_percent_of_the_mean_size": 9.4, "mean_absolute_difference_in_changes_between_members_as_percent_of_their_mean_size": 5.8}, "LDA against r²SCAN+rVV10": {"on_each_member's_sign": {"agree": 2, "disagree": 0}, "on_each_pair's_order": {"agree": 1, "disagree": 0}, "mean_difference": 0.085, "mean_absolute_difference_as_percent_of_the_mean_size": 9.9, "mean_absolute_difference_in_changes_between_members_as_percent_of_their_mean_size": 4.1}}}]}